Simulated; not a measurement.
{"material": "amorphous SiO₂/largely crystalline HfO₂ with an oxide layer of 75% Ge and 25% Ta", "family": "dipole layers between amorphous silica and largely crystalline hafnia", "design": {"dopant": "Ta", "codopant": "Ge", "share": 75}, "added_cations_1e14_per_cm2": {"Ge": 5.44, "Ta": 1.81}, "method": "Learned potentials made this structure. NEP89 quenched the two films, and PET-MAD relaxed them, and then, with every mass set to 25 u, melted the middle of the stack at 5000 K, held it at 3200 K for 4.5 ps, cooled it to 1400 K in 9 ps and then to 100 K, and relaxed it. r²SCAN at 500 eV (PAW, Γ point, dipole correction) then relaxed it for up to 12 steps, towards 0.12 eV/Å. Atoms tagged 0 stayed where the potentials put them, and those tagged 2 moved as one body. The undoped stacks' and crystalline oxides' values were calculated beforehand in the DFT code, with the same PAW files. A threshold shift is the vacuum step of a blank, which is the same stack with a layer of HfO₂, less this stack's.", "check_against_measurements": "This method missed its check: for six elements, differences between mean shifts were 0.32 V off, where 0.25 was allowed and predicting no change gives 0.44. That supports a large change's direction, and not its size. The other quantities are unchecked. No measured shift was compared for Ge.", "limits": "There is no silicon channel, gate metal or fixed charge, and the layer was put at the interface by hand. The potentials have no explicit long-range electrostatics. PET-MAD's energies favour large dipoles more than r²SCAN's do, so it probably exaggerates differences between layers. The slab's free faces can set its gap. The melt's height is fixed by an assumed volume for each oxide, which the added thickness mostly repeats.", "note": "This is one small glass. Its step scatters from glass to glass by 0.6 to 1.2 V, depending on the layer, so only the mean of many is a prediction. A state's shares are as the DFT code divides it among the atoms, and another division would give other shares.", "zero_of_the_shifts": "The blank only adds HfO₂ to HfO₂, which should shift nothing, yet its vacuum step lies 0.26 ± 0.05 V from that of the stack with no layer, for an unknown cause. So the zero of these shifts is unsure by about that much, and those from the blank were mostly more negative than the measured ones. This layer's mean shift is negative from the blank and positive from the stack with no layer, so the calculation doesn't show which way it moves a threshold.", "threshold_shift_of_all_cells_V": {"mean": -0.209, "standard_error": 0.072, "cells": 126, "mean_from_the_stack_with_no_layer": 0.06}, "r2SCAN": {"vacuum_step_hafnia_less_silica_eV": -1.974, "slab_gap_eV": 4.489, "highest_filled_state_shares": {"Si": 0.01, "O": 0.96, "Hf": 0.01, "Ge": 0.01, "Ta": 0.0}, "lowest_empty_state_shares": {"Si": 0.01, "O": 0.46, "Hf": 0.28, "Ge": 0.11, "Ta": 0.15}, "threshold_shift_V": 0.108, "largest_force_left_eV_per_angstrom": 0.037, "dopants": {"Ge": {"effective_coordination_number": 4.28, "oxygen_bond_angstrom": 1.778, "share_of_its_oxygens_on_Si": 0.26, "share_of_its_oxygens_on_Hf": 0.48}, "Ta": {"effective_coordination_number": 4.72, "oxygen_bond_angstrom": 1.917, "share_of_its_oxygens_on_Si": 0.3, "share_of_its_oxygens_on_Hf": 0.3}}, "Si_O_Si_bridges": 43, "oxygens_on_one_Si": 10, "O_O_bonds": 0}, "structure_from_the_learned_potentials": {"cell_angstrom": [10.5, 10.5, 29.0], "elements": "Si O O O O Si O Si O O O O O O O O Si O O O O Si Si O Si Si Si Si O O O O O O O O O Si O O O Si Si O O O Si O Si Si Si Si O O Si O O O O O O O Si Si O O Si Si O Si O O O O O O O Hf O O O O O O Hf Hf Hf Hf Hf Hf Hf O O Hf Hf Hf Hf Hf Hf Hf Hf Hf Hf O O O O O Hf O O O Hf O O Hf O O O O O O O O O O O O O Hf O O Hf O O O O O Hf O O O O O O Ge Ge O Ge O O O O O Ge O Ge Ta Ge O O O O O O O Ta O O", "tags": "0000011001100101111111111000100010000001101111100111010010010100111111102211121211121211122221211111122122122111212211122212221222112222111221121111111111111111111111111", "positions_angstrom": [[9.438, 1.567, 7.267], [3.667, 6.087, 7.426], [10.252, 8.343, 5.646], [7.912, 2.169, 7.42], [0.241, 3.894, 8.548], [10.347, 8.153, 12.192], [0.278, 3.33, 18.24], [0.986, 3.529, 7.175], [6.335, 0.138, 7.181], [6.767, 5.257, 11.009], [5.559, 0.42, 11.362], [3.45, 8.221, 8.95], [4.907, 9.695, 5.29], [1.768, 2.219, 10.418], [9.073, 8.654, 8.146], [6.501, 9.015, 18.001], [1.048, 4.615, 12.501], [2.975, 1.93, 12.864], [0.275, 5.051, 11.089], [3.914, 3.805, 15.129], [1.436, 8.237, 12.686], [6.387, 6.695, 10.44], [5.233, 10.371, 12.864], [0.636, 3.239, 13.355], [9.987, 4.829, 9.64], [6.342, 1.71, 7.537], [2.511, 9.424, 8.36], [1.383, 8.343, 5.85], [3.677, 9.833, 12.747], [2.467, 2.821, 7.297], [5.47, 8.047, 7.23], [5.261, 2.635, 6.72], [5.417, 7.401, 11.487], [9.355, 0.16, 6.486], [1.267, 4.969, 6.501], [10.402, 2.577, 6.411], [9.43, 6.233, 8.886], [3.481, 10.419, 5.701], [10.253, 1.352, 8.661], [1.731, 10.295, 9.482], [5.493, 6.376, 9.157], [2.72, 5.62, 6.18], [5.534, 7.523, 13.094], [8.735, 3.89, 10.057], [5.978, 1.777, 9.101], [1.644, 4.477, 16.196], [2.894, 2.782, 11.47], [7.583, 8.795, 5.901], [6.082, 9.27, 6.366], [5.695, 1.874, 10.669], [2.864, 8.601, 13.452], [9.122, 7.716, 9.452], [2.229, 6.995, 5.416], [10.272, 0.808, 11.191], [9.071, 9.065, 6.557], [2.196, 9.582, 5.131], [9.515, 9.414, 12.765], [1.453, 8.596, 7.456], [3.56, 4.339, 5.513], [7.649, 7.662, 10.134], [3.37, 10.364, 7.342], [10.246, 8.164, 10.55], [4.518, 7.212, 8.239], [3.714, 2.834, 6.2], [0.649, 0.574, 13.729], [8.5, 4.384, 12.681], [9.886, 0.472, 12.732], [7.726, 4.013, 11.305], [2.664, 9.115, 14.98], [0.752, 1.044, 9.914], [4.336, 2.74, 10.793], [3.457, 1.497, 5.27], [0.158, 9.846, 21.842], [3.663, 2.072, 22.051], [9.386, 6.948, 12.668], [10.032, 5.613, 17.578], [5.311, 0.697, 19.956], [7.161, 0.6, 23.431], [5.319, 3.457, 20.162], [7.157, 9.845, 21.844], [1.974, 0.62, 20.109], [1.457, 9.728, 17.736], [1.927, 3.387, 20.227], [5.409, 7.006, 23.862], [7.151, 4.97, 19.728], [3.661, 0.598, 23.43], [2.811, 10.307, 16.486], [6.959, 9.891, 19.764], [1.928, 7.576, 18.175], [1.909, 8.437, 22.327], [8.91, 3.19, 22.347], [8.908, 4.564, 23.816], [1.911, 1.75, 23.866], [0.094, 4.761, 19.661], [5.41, 8.436, 22.326], [0.259, 9.757, 19.685], [1.769, 2.015, 18.738], [5.605, 2.146, 18.56], [5.352, 7.11, 17.711], [3.603, 4.826, 19.779], [3.692, 9.949, 19.712], [7.159, 5.856, 23.441], [3.659, 5.857, 23.441], [5.338, 8.671, 20.246], [8.909, 7.005, 23.862], [5.408, 9.811, 23.794], [5.723, 0.988, 13.932], [1.907, 4.564, 23.815], [5.411, 3.188, 22.348], [8.938, 3.475, 20.157], [3.458, 3.548, 18.119], [10.497, 7.894, 18.786], [0.159, 5.856, 23.44], [3.611, 0.952, 18.093], [3.658, 4.596, 21.862], [0.16, 0.6, 23.43], [10.296, 0.985, 18.784], [8.844, 8.144, 16.811], [7.423, 1.079, 18.716], [0.158, 4.598, 21.86], [5.409, 4.564, 23.815], [7.16, 4.598, 21.86], [2.055, 8.581, 20.125], [0.16, 2.075, 22.051], [8.912, 9.809, 23.795], [1.908, 7.006, 23.86], [1.163, 7.267, 16.264], [3.66, 7.32, 22.045], [0.159, 7.319, 22.043], [8.91, 8.435, 22.327], [7.162, 3.595, 18.303], [5.235, 5.942, 19.544], [1.912, 3.188, 22.347], [8.911, 1.748, 23.869], [7.159, 7.319, 22.044], [7.162, 2.074, 22.052], [7.287, 6.485, 18.256], [6.884, 3.427, 14.528], [8.902, 2.381, 18.154], [5.412, 1.749, 23.869], [1.911, 9.811, 23.795], [3.775, 8.657, 17.956], [8.826, 9.162, 20.157], [3.655, 9.845, 21.842], [6.636, 6.438, 13.628], [5.611, 3.671, 15.637], [1.672, 1.947, 14.031], [8.991, 6.038, 19.869], [8.301, 5.892, 13.542], [9.026, 5.707, 15.11], [3.966, 7.367, 13.574], [7.521, 10.287, 15.573], [8.623, 1.296, 13.364], [5.769, 2.118, 16.508], [7.292, 8.816, 16.403], [0.971, 5.681, 13.749], [3.379, 4.615, 16.619], [0.399, 5.754, 15.617], [9.042, 6.984, 18.182], [6.892, 2.654, 11.425], [1.856, 5.902, 19.523], [2.148, 1.534, 15.694], [3.384, 6.199, 17.504], [6.015, 7.721, 15.924], [6.069, 9.039, 13.321], [2.534, 4.31, 11.904], [7.444, 1.531, 14.812], [8.65, 2.126, 16.215], [5.335, 5.044, 16.741]]}, "structure_after_r2SCAN": {"cell_angstrom": [10.5, 10.5, 29.0], "elements": "Si O O O O Si O Si O O O O O O O O Si O O O O Si Si O Si Si Si Si O O O O O O O O O Si O O O Si Si O O O Si O Si Si Si Si O O Si O O O O O O O Si Si O O Si Si O Si O O O O O O O Hf O O O O O O Hf Hf Hf Hf Hf Hf Hf O O Hf Hf Hf Hf Hf Hf Hf Hf Hf Hf O O O O O Hf O O O Hf O O Hf O O O O O O O O O O O O O Hf O O Hf O O O O O Hf O O O O O O Ge Ge O Ge O O O O O Ge O Ge Ta Ge O O O O O O O Ta O O", "tags": "0000011001100101111111111000100010000001101111100111010010010100111111102211121211121211122221211111122122122111212211122212221222112222111221121111111111111111111111111", "positions_angstrom": [[9.438, 1.567, 7.267], [3.667, 6.087, 7.426], [10.252, 8.343, 5.646], [7.912, 2.169, 7.42], [0.241, 3.894, 8.548], [10.153, 8.16, 12.156], [-0.232, 3.483, 17.934], [0.986, 3.529, 7.175], [6.335, 0.138, 7.181], [6.736, 5.262, 11.013], [5.585, 0.299, 11.172], [3.45, 8.221, 8.95], [4.907, 9.695, 5.29], [1.677, 2.193, 10.437], [9.073, 8.654, 8.146], [6.069, 9.154, 17.695], [0.948, 4.644, 12.432], [2.679, 1.844, 12.933], [0.211, 5.08, 11.032], [3.445, 3.873, 14.853], [1.243, 8.267, 12.597], [6.327, 6.678, 10.413], [5.08, 10.299, 12.637], [0.407, 3.339, 13.306], [9.945, 4.822, 9.598], [6.342, 1.71, 7.537], [2.511, 9.424, 8.36], [1.383, 8.343, 5.85], [3.547, 9.755, 12.397], [2.467, 2.821, 7.297], [5.47, 8.047, 7.23], [5.261, 2.635, 6.72], [5.312, 7.367, 11.426], [9.355, 0.16, 6.486], [1.267, 4.969, 6.501], [10.402, 2.577, 6.411], [9.43, 6.233, 8.886], [3.481, 10.419, 5.701], [10.253, 1.352, 8.661], [1.713, 10.273, 9.487], [5.476, 6.32, 9.121], [2.72, 5.62, 6.18], [5.344, 7.496, 13.039], [8.684, 3.881, 9.996], [5.881, 1.838, 9.061], [1.281, 4.605, 16.089], [2.767, 2.699, 11.539], [7.583, 8.795, 5.901], [6.082, 9.27, 6.366], [5.622, 1.82, 10.626], [2.706, 8.636, 13.245], [9.053, 7.703, 9.425], [2.229, 6.995, 5.416], [10.199, 0.737, 11.174], [9.071, 9.065, 6.557], [2.196, 9.582, 5.131], [9.318, 9.402, 12.761], [1.453, 8.596, 7.456], [3.56, 4.339, 5.513], [7.573, 7.65, 10.086], [3.37, 10.364, 7.342], [10.126, 8.197, 10.531], [4.518, 7.212, 8.239], [3.714, 2.834, 6.2], [0.317, 0.668, 13.798], [8.41, 4.327, 12.625], [9.674, 0.461, 12.684], [7.662, 3.976, 11.231], [2.536, 9.311, 14.704], [0.707, 0.994, 9.921], [4.237, 2.582, 10.936], [3.457, 1.497, 5.27], [-0.338, 10.02, 21.526], [3.166, 2.246, 21.734], [9.185, 6.942, 12.609], [9.749, 5.842, 17.374], [4.849, 0.857, 19.701], [6.665, 0.774, 23.114], [4.846, 3.609, 19.873], [6.661, 10.02, 21.527], [1.483, 0.816, 19.736], [1.004, 9.843, 17.466], [1.453, 3.539, 19.868], [4.913, 7.181, 23.545], [6.693, 5.108, 19.427], [3.164, 0.772, 23.113], [2.424, 10.372, 16.299], [6.489, 10.058, 19.451], [1.448, 7.688, 17.957], [1.413, 8.611, 22.01], [8.414, 3.364, 22.03], [8.412, 4.738, 23.499], [1.414, 1.924, 23.55], [-0.356, 4.907, 19.366], [4.913, 8.611, 22.01], [-0.219, 9.951, 19.361], [1.282, 2.172, 18.316], [5.1, 2.292, 18.276], [4.914, 7.278, 17.488], [3.138, 4.983, 19.454], [3.22, 10.123, 19.431], [6.662, 6.03, 23.124], [3.162, 6.031, 23.124], [4.858, 8.82, 19.915], [8.412, 7.18, 23.545], [4.912, 9.985, 23.477], [5.418, 1.003, 13.663], [1.411, 4.738, 23.499], [4.914, 3.363, 22.031], [8.446, 3.627, 19.851], [3.106, 3.638, 17.836], [10.01, 8.102, 18.486], [-0.337, 6.03, 23.123], [3.223, 1.051, 17.823], [3.161, 4.771, 21.545], [-0.336, 0.774, 23.113], [9.812, 1.124, 18.397], [8.389, 8.191, 16.447], [6.942, 1.233, 18.417], [-0.338, 4.772, 21.543], [4.913, 4.739, 23.498], [6.664, 4.773, 21.544], [1.57, 8.767, 19.839], [-0.337, 2.249, 21.734], [8.416, 9.983, 23.478], [1.412, 7.18, 23.543], [0.876, 7.451, 15.984], [3.163, 7.494, 21.728], [-0.338, 7.494, 21.726], [8.413, 8.61, 22.01], [6.67, 3.755, 17.99], [4.81, 6.083, 19.283], [1.415, 3.363, 22.03], [8.414, 1.923, 23.552], [6.663, 7.494, 21.727], [6.665, 2.248, 21.736], [6.844, 6.614, 17.939], [6.433, 3.498, 14.181], [8.404, 2.538, 17.86], [4.916, 1.923, 23.552], [1.414, 9.986, 23.478], [3.301, 8.786, 17.685], [8.343, 9.339, 19.848], [3.158, 10.019, 21.525], [6.431, 6.406, 13.589], [5.165, 3.752, 15.294], [1.347, 2.046, 14.05], [8.527, 6.185, 19.571], [8.079, 5.849, 13.415], [8.768, 5.647, 14.992], [3.752, 7.367, 13.441], [7.172, 10.442, 15.387], [8.354, 1.301, 13.155], [5.322, 2.246, 16.222], [6.852, 8.923, 16.09], [0.843, 5.773, 13.612], [3.034, 4.742, 16.367], [0.122, 5.892, 15.408], [8.601, 7.13, 17.891], [6.813, 2.632, 11.346], [1.376, 6.076, 19.338], [1.691, 1.72, 15.768], [2.977, 6.268, 17.404], [5.528, 7.858, 15.658], [5.894, 9.016, 13.238], [2.441, 4.249, 11.922], [7.104, 1.634, 14.523], [8.227, 2.33, 15.912], [4.882, 5.186, 16.367]]}, "run_times": ["melt and quench of 2 cells with the learned potential PET-MAD, 64 runs (169 atoms): 2,138 to 6,758 s each on 4 vCPUs (AMD EPYC, Intel Xeon).", "r²SCAN relaxation, 127 runs (169 atoms): 109 to 902 s each on 16 vCPUs (AMD EPYC, Intel Xeon).", "HSE06 single point, 4 runs (169 atoms): 449 to 876 s each on 16 vCPUs (AMD EPYC, Intel Xeon)."]}